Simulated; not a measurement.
{"formula": "CaY2Cu2AgIn3", "space_group": "Amm2", "property": "orbital make-up of the electronic states", "method": {"name": "r²SCAN, with Löwdin's projections of the states", "program": "our DFT code", "known_error": "In our tests on 61 crystals, our DFT code and VASP agreed within 0.05 eV on a centre and 1 point on a share nine times in ten, but another choice of orbitals often changes a share by 10 to 60% of itself, and typically moves a centre by 0.1 eV, or by 0.3 for an early metal's d and 0.7 for a metal's p."}, "notes": ["Our DFT code projects the states on free atoms' orbitals, made orthogonal by Löwdin's method, and our own script averages over energy, so counts and shares are approximate.", "A shell's centre is the mean energy of the middle 80% of its filled states, over all its element's atoms, and its marks are the means around their 10% and 90% points. Its count includes its share of the bonds, so a formally empty shell has one too.", "Energies are from the Fermi level, and states are counted down to −12 eV, or −17 for Y 4d, In 5s and In 5p. A shell may have gaps between its marks, so its centre is a mean and needn't be a level. Weight in a distant band can pull a mark far out, and the centre too.", "Densities of states are of both spins, and are converged to about 5%, except beside narrow peaks and in dips. Those at the Fermi level are averaged over about 0.1 eV, so beside a steep edge they take in its tail.", "The rest of the states lies in shells that aren't named, such as most elements' outer s, or in no orbital, as between the atoms. Most metals' empty p shells aren't projected on, so their neighbours' counts and shares take in part of that weight.", "The empty d shell of Ca is projected on for the shares, and not for the counts.", "The d shells of Ca and Y are wide enough to take in part of the neighbours' states, so their weight in the filled states and at the Fermi level can be too high.", "These states are calculated without spin–orbit coupling, which would split In 5p."], "values": {"filled_shells": {"Y 4d": {"electrons_per_atom": 2.2, "centre_eV": -1.98, "lower_mark_eV": -5.4, "upper_mark_eV": -0.2}, "Cu 3d": {"electrons_per_atom": 9.7, "centre_eV": -3.06, "lower_mark_eV": -3.4, "upper_mark_eV": -2.6}, "Ag 4d": {"electrons_per_atom": 9.7, "centre_eV": -5.49, "lower_mark_eV": -6.3, "upper_mark_eV": -4.7}, "In 5s": {"electrons_per_atom": 1.3, "centre_eV": -5.71, "lower_mark_eV": -7.6, "upper_mark_eV": -2.0}, "In 5p": {"electrons_per_atom": 2.6, "centre_eV": -2.23, "lower_mark_eV": -5.5, "upper_mark_eV": -0.4}}, "states_at_the_fermi_level_per_eV_per_atom": 0.54, "mean_states_per_eV_per_atom_in_ranges_from_the_fermi_level": {"−1.5 to 0 eV": 0.53, "−0.3 to 0 eV": 0.62, "0 to 0.3 eV": 0.42, "0 to 1.5 eV": 0.45}, "shares_at_the_fermi_level_percent": {"Y 4d": 36, "In 5p": 30, "Ca 3d": 10, "Cu 3d": 3, "In 5s": 2, "Ag 4d": 1, "the rest": 17}, "states_at_the_fermi_level_per_eV_per_atom_of_its_element": {"Ca 3d": 0.5, "Y 4d": 0.88, "Cu 3d": 0.085, "Ag 4d": 0.049, "In 5s": 0.035, "In 5p": 0.48}}, "structure": {"cell": {"a": 3.9, "b": 13.301, "c": 7.647}, "sites": [["Ca", "2a", 0, 0, 0], ["Y", "4d", 0, 0.2041, 0.3879], ["Cu", "4e", 0.5, 0.17, 0.0953], ["Ag", "2a", 0, 0, 0.5932], ["In", "2b", 0.5, 0, 0.3236], ["In", "4e", 0.5, 0.135, 0.7281]], "relaxed_in": "r²SCAN", "starting_structure": "a calculated one from the Open Quantum Materials Database"}, "ground_state": {"method": "r²SCAN", "program": "our DFT code", "energy_above_hull_meV_per_atom": 50, "magnetic_order": "none"}, "notes_on_the_results": {"notes": ["Within 1.5 eV of the Fermi level the density of states, per eV and atom and averaged over about 0.1 eV, is highest (0.69) at +1.45 eV. Within 1.5 eV of the Fermi level it is lowest (0.32) at +0.50 eV."]}, "run_times": {"this_property": ["Our DFT code, r²SCAN single point with density of states, 2 runs (9 atoms, 324 k-points, 1,700-point k-mesh for the density of states): 51 to 63 s each on 16 vCPUs (AMD EPYC).", "Of these, the runs added for the analysis of the shells (methods run: r²SCAN) used 17 vCPU-minutes.", "Of these, the runs added for the analysis of the Fermi level (methods run: r²SCAN) used 14 vCPU-minutes.", "A calculation may also rest on runs that weren't added for it."]}}